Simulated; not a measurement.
{"formula": "Ca2NF", "space_group": "R-3m", "property": "electric field gradients and quadrupole couplings", "method": {"name": "r²SCAN", "program": "dft", "known_error": "In our tests on 74 crystals, 83 quadrupole couplings of various elements lay typically 10% from the measured ones, and within 25% four times in five, though small ones can be far off."}, "notes": ["The gradients are for atoms at rest. Vzz is the tensor's principal value of largest size. A coupling is the size of eQVzz/h, for the isotope's tabulated quadrupole moment Q (Stone, IAEA, INDC(NDS)-0833, 2021).", "The remaining notes are on the crystal's structure and ground state.", "The gap in r²SCAN is typically 20 to 30% too narrow, by our tests."], "values": {"sites": {"Ca": {"Vzz_1e21_V_per_m2": 2.69, "asymmetry": 0.0, "isotope": "43Ca", "quadrupole_coupling_size_MHz": 2.65, "highest_NQR_line_MHz": 0.568}, "N": {"Vzz_1e21_V_per_m2": 1.5, "asymmetry": 0.0, "Vzz_axis": "along c", "isotope": "14N", "quadrupole_coupling_size_MHz": 0.74, "highest_NQR_line_MHz": 0.555}, "F": {"Vzz_1e21_V_per_m2": -1.3, "asymmetry": 0.0}}}, "structure": {"cell": {"a": 3.519, "c": 17.109}, "sites": [["Ca", "6c", 0, 0, 0.2603], ["N", "3a", 0, 0, 0], ["F", "3b", 0, 0, 0.5]], "relaxed_in": "r²SCAN", "starting_structure": "a calculated one from the Materials Project"}, "ground_state": {"method": "r²SCAN", "program": "dft", "energy_above_hull_meV_per_atom": 0, "magnetic_order": "none"}, "notes_on_the_results": {"notes": ["By Löwdin's projections, N's p orbital along the axis of Vzz holds 1.44 electrons, and the two across it 1.46 each on average. These counts move charge from anions to cations, so they compare only between sites with like neighbours, and to about 0.03 electron. In our tests an imbalance of under 0.2 electron followed the gradient poorly."]}, "run_times": {"this_property": ["r²SCAN single point with electric field gradients (4 atoms, 784 k-points): 2 s on 4 vCPUs (AMD EPYC).", "r²SCAN single point (4 atoms, 784 k-points): 2 s on 4 vCPUs (AMD EPYC).", "Together these used 16 vCPU-seconds."]}}